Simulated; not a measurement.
{"formula": "La2PdCuGe2", "space_group": "P-6m2", "property": "Bader charges", "method": {"name": "r²SCAN, with Bader's analysis of the density", "program": "our DFT code", "known_error": "In our tests on over 100 crystals, our DFT code's and VASP's mean charges of an element differed by 0.01 e in the median, and by about 0.3 e at most, in perchlorates, where our DFT code's match a calculation with all the electrons."}, "notes": ["Sites are numbered by element in the order of the structure's list, and are given only where an element's atoms differ by 0.05 e or more.", "A Bader charge is not an oxidation state: in a salt it's usually smaller, and in an alloy it also counts how the atoms share the space.", "Our own script averages the atoms' charges, and gives any maximum of the density on a bond between two like atoms of a non-metal or metalloid to those atoms.", "Electrons between the atoms, as in an electride, count as an atom's unless the density has a maximum there."], "structure": {"cell": {"a": 4.314, "c": 8.449}, "sites": [["La", "2g", 0, 0, 0.2486], ["Pd", "1c", "1/3", "2/3", 0], ["Cu", "1f", "2/3", "1/3", 0.5], ["Ge", "1d", "1/3", "2/3", 0.5], ["Ge", "1e", "2/3", "1/3", 0]], "relaxed_in": "r²SCAN", "starting_structure": "a calculated one from the Open Quantum Materials Database"}, "values": {"mean_charges_e": {"La": 1.59, "Pd": -0.91, "Cu": -0.41, "Ge": -0.93}, "charges_of_unlike_sites_e": {"Ge1": -1.13, "Ge2": -0.73}, "mean_basin_volumes_Å3": {"La": 22.6, "Pd": 22.9, "Cu": 18.5, "Ge": 24.8}}, "ground_state": {"method": "r²SCAN", "program": "our DFT code", "energy_above_hull_meV_per_atom": 12, "magnetic_order": "none"}, "run_times": {"this_property": ["Our DFT code, r²SCAN single point with Bader charges (6 atoms, 864 k-points): 33 s on 4 vCPUs (AMD EPYC)."]}}